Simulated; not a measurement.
{"series": "Permittivity and gap: perovskite ATiO₃ with 6 Y for A and 6 Al for Ti in 8 formula units, with its cations in a quasi-random order, stress-free", "what_changes": "A", "about": "These values are gathered from the members' own records, and the series may have further members that aren't given here. A pair of members is compared in the methods that have both. The methods disagree on it if two put it in opposite orders, each by more than any stated margin, and it's otherwise too close to tell if one is within that margin. Signs are counted likewise. A percentage is null where the mean size is within the margin. Agreement between methods doesn't show that they're right.", "quantities": [{"quantity": "1000 over the mean static permittivity", "methods_and_checks": [{"for": ["Ba"], "about": "DFT in VASP at 0 K, in small ordered cells, from structures that the learned potential PET-MAD proposed. Each functional has its own relaxations. A ferroelectric cell's permittivity is that of one frozen domain. So a dopant or strain that makes it more polar can lower it here, and yet raise it at room temperature, by bringing the Curie point nearer. No such permittivity has a check against measurements. Of the checks against measurements that bear on such cells, r²SCAN+rVV10 passed 2 and missed 1, as the members' records say. It missed the check of changes with doping and alloying. A doped cell is one arrangement in one shape of cell, either of which can decide the sign of a change."}, {"for": ["Ca"], "about": "DFT in VASP at 0 K, in small ordered cells, from structures that the learned potential PET-MAD proposed. Each functional has its own relaxations. A ferroelectric cell's permittivity is that of one frozen domain. So a dopant or strain that makes it more polar can lower it here, and yet raise it at room temperature, by bringing the Curie point nearer. No such permittivity has a check against measurements. Of the checks against measurements that bear on such cells, r²SCAN+rVV10 passed 2 and missed 1, as the members' records say. It missed the check of changes with doping and alloying. A doped cell is one arrangement in one shape of cell, either of which can decide the sign of a change. Undoped CaTiO₃'s permittivity in r²SCAN+rVV10 is about 290 to 590 along its axes, against a measured 170 at room temperature (quoted by Železný and others)."}, {"for": ["Sr"], "about": "DFT in VASP at 0 K, in small ordered cells, from structures that the learned potential PET-MAD proposed. Each functional has its own relaxations. A ferroelectric cell's permittivity is that of one frozen domain. So a dopant or strain that makes it more polar can lower it here, and yet raise it at room temperature, by bringing the Curie point nearer. No such permittivity has a check against measurements. Of the checks against measurements that bear on such cells, r²SCAN+rVV10 passed 2 and missed 1, as the members' records say. It missed the check of changes with doping and alloying. A doped cell is one arrangement in one shape of cell, either of which can decide the sign of a change. Undoped SrTiO₃ is slightly ferroelectric here in r²SCAN+rVV10 and PBEsol, but not in the LDA, so a change that undoes this can raise its permittivity. The real crystal isn't polar even when cold, because of its ions' quantum motion, which is left out here."}], "members": [{"member": "Ba", "note": "As the cell repeats, its remaining Ba and Ti atoms form endless rows of sites under 4 Å apart. By formal charges, its ions' shifts give a polarisation in µC/cm² of 1.2 in r²SCAN+rVV10, 5.5 in PBEsol and 4.2 in the LDA. Its own record lists a doubt."}, {"member": "Ca", "note": "As the cell repeats, its remaining Ca and Ti atoms form endless rows of sites under 4 Å apart. By formal charges, its ions' shifts give a polarisation in µC/cm² of 1.1 in r²SCAN+rVV10, 1.1 in PBEsol and 1 in the LDA. Its own record lists a doubt.", "r²SCAN+rVV10": 46.2, "PBEsol": 44.5, "LDA": 48.1}, {"member": "Sr", "note": "As the cell repeats, its remaining Sr and Ti atoms form endless rows of sites under 4 Å apart. By formal charges, its ions' shifts give a polarisation in µC/cm² of 1.4 in r²SCAN+rVV10, 1.1 in PBEsol and 1.1 in the LDA.", "r²SCAN+rVV10": 42.9, "PBEsol": 41.6, "LDA": 45.2}]}, {"quantity": "the permittivity between fields of ±1 MV/cm along the most polarisable axis", "methods_and_checks": ["DFT in VASP at 0 K, in small ordered cells, from structures that the learned potential PET-MAD proposed. Each functional has its own relaxations. For such cells it has no check against measurements. A doped cell is one arrangement in one shape of cell, either of which can decide the sign of a change."], "members": [{"member": "Ba", "note": "As the cell repeats, its remaining Ba and Ti atoms form endless rows of sites under 4 Å apart. Its own record lists a doubt."}, {"member": "Ca", "note": "As the cell repeats, its remaining Ca and Ti atoms form endless rows of sites under 4 Å apart. Its own record lists a doubt.", "r²SCAN+rVV10": 24.2, "LDA": 23.1}, {"member": "Sr", "note": "As the cell repeats, its remaining Sr and Ti atoms form endless rows of sites under 4 Å apart.", "r²SCAN+rVV10": 26.0, "PBEsol": 27.1, "LDA": 24.5}]}, {"quantity": "the gap, in eV", "methods_and_checks": ["DFT in VASP at 0 K, in small ordered cells, from structures that the learned potential PET-MAD proposed. Each functional has its own relaxations, but for the hybrids and any G₀W₀, which are on the r²SCAN+rVV10 structures. Of the checks against measurements that bear on such cells, HSE06 passed 1 and missed none, as the members' records say. A doped cell is one arrangement in one shape of cell, either of which can decide the sign of a change."], "members": [{"member": "Ba", "note": "As the cell repeats, its remaining Ba and Ti atoms form endless rows of sites under 4 Å apart. Its own record lists a doubt.", "r²SCAN+rVV10": 3.23, "PBEsol": 2.91, "LDA": 2.91, "HSE06": 4.45, "dielectric-dependent hybrid": 4.81}, {"member": "Ca", "note": "As the cell repeats, its remaining Ca and Ti atoms form endless rows of sites under 4 Å apart. Its own record lists a doubt.", "r²SCAN+rVV10": 3.46, "PBEsol": 3.12, "LDA": 3.14, "HSE06": 4.72, "dielectric-dependent hybrid": 5.18}, {"member": "Sr", "note": "As the cell repeats, its remaining Sr and Ti atoms form endless rows of sites under 4 Å apart.", "r²SCAN+rVV10": 3.28, "PBEsol": 2.94, "LDA": 2.95, "HSE06": 4.53, "dielectric-dependent hybrid": 4.96}], "agreement": {"margin": 0.02, "all methods": {"on_each_member's_sign": {"agree": 3, "disagree": 0}, "on_each_pair's_order": {"agree": 3, "disagree": 0}}, "PBEsol against r²SCAN+rVV10": {"on_each_member's_sign": {"agree": 3, "disagree": 0}, "on_each_pair's_order": {"agree": 3, "disagree": 0}, "mean_difference": -0.333, "mean_absolute_difference_as_percent_of_the_mean_size": 10.0, "mean_absolute_difference_in_changes_between_members_as_percent_of_their_mean_size": 8.7}, "LDA against r²SCAN+rVV10": {"on_each_member's_sign": {"agree": 3, "disagree": 0}, "on_each_pair's_order": {"agree": 3, "disagree": 0}, "mean_difference": -0.323, "mean_absolute_difference_as_percent_of_the_mean_size": 9.7, "mean_absolute_difference_in_changes_between_members_as_percent_of_their_mean_size": 4.3}, "HSE06 against r²SCAN+rVV10": {"on_each_member's_sign": {"agree": 3, "disagree": 0}, "on_each_pair's_order": {"agree": 3, "disagree": 0}, "mean_difference": 1.24, "mean_absolute_difference_as_percent_of_the_mean_size": 37.4, "mean_absolute_difference_in_changes_between_members_as_percent_of_their_mean_size": 17.4}, "dielectric-dependent hybrid against r²SCAN+rVV10": {"on_each_member's_sign": {"agree": 3, "disagree": 0}, "on_each_pair's_order": {"agree": 3, "disagree": 0}, "mean_difference": 1.66, "mean_absolute_difference_as_percent_of_the_mean_size": 49.9, "mean_absolute_difference_in_changes_between_members_as_percent_of_their_mean_size": 60.9}}}]}